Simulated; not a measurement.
{"formula": "EuCoF6", "space_group": "P-1", "property": "relaxed structure and formation energy", "method": {"name": "r²SCAN+U (U = 2.3 eV on Co)", "program": "dft", "known_error": "On oxides and halides with a U in our tests, it missed measured formation enthalpies by 0.03 eV per atom and volumes by 1% on average. Its competing phases and elements may have used any of our builds. Put on one zero, their energies agreed within 0.13 meV per atom in nine of ten, but about one magnetic run in fifty ended in another state."}, "notes": ["A learned potential took the relaxation's first steps, and DFT finished it. No distortion of lower symmetry was looked for, except any that an order of spins or orbitals brings, so the crystal may be unstable against one.", "The hull is built from a list of measured and predicted phases of these elements, in the same method. Most of those were relaxed by a learned potential and then loosely by DFT, which in a few left the potential's cell as it was.", "The energies of the metals with a U, and of O₂, F₂ and Cl₂, each have a shift that is fitted to measured formation enthalpies.", "In our tests on fluorides of Cr and Co, the method favoured the metal's higher valence by about 0.2 eV per metal atom, which bears on the energy above the hull.", "A label such as F1 counts that element's sites, in the structure's order.", "The formation energy is relative to distorted bcc Eu (antiferromagnetic in r²SCAN), Co's fitted energy and F₂'s fitted energy.", "r²SCAN puts Eu's filled 4f levels too high, which narrows the gap of a compound of divalent Eu or closes it, and its volume can be 5% too small. It also binds trivalent Eu too weakly, by about 0.6 eV for each Eu atom beyond its usual error, in our test against measurement.", "Its gap is called direct or indirect in the zone of the magnetic cell, which is twice as large as the crystal's primitive cell and folds its bands.", "Beside the open 4f shell of trivalent Ce, Eu or Yb, the gap in r²SCAN+U usually opens at the 4f levels, and was 4 to 8 times too narrow in our tests on five oxides.", "r²SCAN+U can choose the wrong magnetic order, or give one to a crystal that really has none.", "With a U, an order of the d orbitals can distort a crystal far more than it really does."], "caution": "Some of these results are doubtful; see the notes after them.", "structure": {"cell": {"a": 5.251, "b": 5.308, "c": 5.697, "alpha": 63.98, "beta": 63.13, "gamma": 61.27}, "sites": [["Eu", "1a", 0, 0, 0], ["Co", "1h", 0.5, 0.5, 0.5], ["F", "2i", 0.1492, 0.4009, 0.7288], ["F", "2i", 0.2787, 0.8516, 0.2696], ["F", "2i", 0.4037, 0.7295, 0.7345]], "relaxed_in": "r²SCAN+U (U = 2.3 eV on Co)", "before_relaxation": {"source": "a calculated one from the Alexandria database", "space_group": "R-3", "cell": {"a": 5.388, "c": 14.807}, "sites": [["Eu", "3a", 0, 0, 0], ["Co", "3b", 0, 0, 0.5], ["F", "18f", 0.0269, 0.301, 0.5766]]}}, "values": {"formation_energy_eV_per_atom": -3.004, "energy_above_hull_meV_per_atom": 67, "band_gap_eV": 0.85, "gap_is_direct": false, "least_direct_gap_eV": 0.91, "density_g_per_cm3": 4.53, "volume_Å3_per_atom": 14.89, "magnetic_order": "antiferromagnetic", "kind_of_order_is_decided_in_this_method": null, "net_moment_μB_per_formula_unit": 0.0, "dimensions_of_bonding": 3, "is_polar": false, "nearest_neighbours_Å": {"Co–F": 1.88, "Eu–F": 2.22}, "neighbours": {"Eu": "6 F (2 at 2.22, 2 at 2.23 and 2 at 2.27 Å) [EuF₆ octahedron]", "Co": "6 F (2 at 1.88, 2 at 1.92 and 2 at 1.94 Å) [CoF₆ octahedron]", "F1": "1 Co at 1.88 Å and 1 Eu at 2.27 Å", "F2": "1 Co at 1.92 Å and 1 Eu at 2.23 Å", "F3": "1 Co at 1.94 Å and 1 Eu at 2.22 Å"}, "shortest_distances_of_other_pairs_Å": {"Eu–Co": 3.9}, "lowest_mixture_of_other_formulas": [{"formula": "CoF3", "space_group": "C2/c", "share_of_atoms": 0.5, "formation_energy_eV_per_atom": -2.131}, {"formula": "EuF3", "space_group": "P6_3cm", "share_of_atoms": 0.5, "formation_energy_eV_per_atom": -4.011, "structure_is_by_analogy": true}], "energy_above_that_mixture_meV_per_atom": 67}, "notes_on_the_results": {"notes": ["The crystal's relaxation began in space group R-3 with 8 atoms in the primitive cell, and didn't keep that symmetry.", "Through its 6 F, Eu shares corners with 6 Co. Through its 6 F, Co shares corners with 6 Eu.", "The EuF₃ in the mixture lies 3 meV per atom below a measured form, which is in space group Pnma (COD 1532444).", "Another structure of this formula, one built by analogy with a form of CaCoF₆, in space group R-3, lies 17 meV per atom above the crystal.", "Its Eu has a moment of about 6 μB, which marks it as trivalent, or nearly so. The real trivalent ion has no moment in its ground state, since its orbital moment, which is left out here, cancels its spin. r²SCAN+U also puts its one empty majority-spin 4f level at or just above the Fermi level, which closes any real gap or makes it far too narrow.", "Occupations of the d shells' natural orbitals, out of 1 for each spin, with U = 2.3 eV on Co: Co, majority 1.00 × 3, 0.99 × 2 and minority 1.00, 0.28, 0.21, 0.11, 0.10.", "The electrons with a U may settle in several states, and this is the lowest that a search found in this cell. The orbitals with a U have less symmetry than the starting structure, and the atoms were free to follow."]}, "run_times": {"relaxation_and_ground_state": ["The learned potential PET-OMat, first guess at the structure, which DFT may not use (8 atoms): 8 s on 4 vCPUs (Intel Xeon).", "r²SCAN+U single point, 10 runs (spin-polarised): from 38 s (8 atoms, 98 k-points) to 4.7 min (8 atoms, 392 k-points, light settings) on 4 vCPUs (Intel Xeon), summing to 22 min.", "r²SCAN+U single point, 2 runs (spin-polarised): 37 s (16 atoms, 108 k-points, light settings) and 66 s (8 atoms, 8×8×8 k-mesh) on 16 vCPUs (Intel Xeon).", "r²SCAN+U relaxation, 2 runs (196 k-points, spin-polarised): 76 s (8 atoms, 9 steps) and 32 min (16 atoms, 8 steps) on 16 vCPUs (Intel Xeon).", "r²SCAN+U single point, 6 runs (spin-polarised): from 10 s (16 atoms, 108 k-points, light settings) to 31 s (16 atoms, 216 k-points) on 16 vCPUs, summing to 2.0 min.", "r²SCAN+U single point, 6 runs (spin-polarised): from 13 s (8 atoms, 200 k-points, light settings) to 46 s (8 atoms, 432 k-points) on 4 vCPUs (Intel Xeon), summing to 2.3 min.", "r²SCAN+U relaxation, 4 runs (spin-polarised): from 2.6 min (8 atoms, 168 k-points, 9 steps) to 6.4 min (16 atoms, 72 k-points, 10 steps) on 4 vCPUs (Intel Xeon), summing to 15 min.", "r²SCAN+U relaxation, 7 runs (spin-polarised): from 23 s (16 atoms, 80 k-points, 8 steps) to 4.1 min (16 atoms, 96 k-points, 6 steps) on 16 vCPUs (Intel Xeon), summing to 10 min.", "r²SCAN+U single point, 12 runs (spin-polarised): from 18 s (16 atoms, 24 k-points, light settings) to 3.6 min (16 atoms, 200 k-points, light settings) on 4 vCPUs (Intel Xeon), summing to 18 min.", "r²SCAN+U single point, 11 runs (spin-polarised): from 5 s (16 atoms, 24 k-points, light settings) to 92 s (8 atoms, 384 k-points) on 16 vCPUs (Intel Xeon), summing to 6.5 min.", "r²SCAN+U relaxation, with its SCF unconverged (16 atoms, 196 k-points, spin-polarised, 7 steps): 18 min on 16 vCPUs (Intel Xeon).", "r²SCAN+U search for the lowest filling of the orbitals, 5 runs (spin-polarised, light settings): from 96 s (8 atoms, 3×3×3 k-mesh) to 4.1 min (16 atoms, 12 k-points) on 4 vCPUs (Intel Xeon), summing to 14 min.", "r²SCAN+U single point with band energies, 2 runs (16 atoms, 168 k-points, spin-polarised): 20 s (bands at 45 k-points) and 53 s (bands at 276 k-points) on 16 vCPUs (Intel Xeon).", "Together these used 24 vCPU-hours."]}}